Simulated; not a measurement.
{"formula": "SrCaNF", "space_group": "R3m", "property": "band gap", "method": {"name": "HSE06, without phonons or spin–orbit coupling, but for the values that name the coupling", "program": "dft", "known_error": "In our tests on 150 semiconductors to which it gave 1 to 4 eV, HSE06 missed the measured gap by 0.3 eV on average, and was up to about 1 eV too narrow in ionic ones."}, "notes": ["HSE06's band edges were sought on its k-mesh, at points where the ground state's bands lie at or near their edges, and where its own levels pointed to a narrower gap. So a place that symmetry doesn't fix is usually taken from those bands, and is only rough.", "Coordinates of k are in the reciprocal axes of the conventional cell."], "structure": {"cell": {"a": 3.644, "c": 17.791}, "sites": [["Sr", "3a", 0, 0, 0], ["Ca", "3a", 0, 0, 0.4805], ["N", "3a", 0, 0, 0.7462], ["F", "3a", 0, 0, 0.2378]], "relaxed_in": "r²SCAN", "starting_structure": "a calculated one from the Open Quantum Materials Database"}, "values": {"band_gap_eV": 2.85, "gap_type": "indirect", "valence_top_at": "near k = (0.38, 0, 1.18)", "conduction_bottom_at": "Γ", "least_direct_gap_eV": 2.89, "least_direct_gap_at": "Γ", "band_gap_with_spin_orbit_eV": 2.85}, "ground_state": {"method": "r²SCAN", "program": "dft", "energy_above_hull_meV_per_atom": 21, "band_gap_eV": 2.2, "magnetic_order": "none"}, "notes_on_the_results": {"notes": ["Spin–orbit coupling doesn't change the gap in r²SCAN on this structure, and so is taken not to change HSE06's."]}, "run_times": {"this_property": ["HSE06 single point with band energies (4 atoms, 196 k-points, bands at 3 k-points): 12 s on 16 vCPUs (AMD EPYC).", "r²SCAN+SOC single point with band energies (4 atoms, 196 k-points, with a search for the band edges over many further k-points): 16 s on 4 vCPUs (AMD EPYC).", "Together these used 4.3 vCPU-minutes.", "Of these, the runs added for a study of the band edges with spin–orbit coupling (methods run: r²SCAN+SOC) used 64 vCPU-seconds.", "A calculation may also rest on runs that weren't added for it."]}}